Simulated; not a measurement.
{"formula": "Zr2CuAl", "space_group": "P4/mmm", "property": "electric field gradients and quadrupole couplings", "method": {"name": "r²SCAN", "program": "dft", "known_error": "In our tests on 74 crystals, 83 quadrupole couplings of various elements lay typically 10% from the measured ones, and within 25% four times in five, though small ones can be far off."}, "notes": ["The gradients are for atoms at rest. Vzz is the tensor's principal value of largest size. A coupling is the size of eQVzz/h, for the isotope's tabulated quadrupole moment Q (Stone, IAEA, INDC(NDS)-0833, 2021)."], "caution": "Some of these results are doubtful; see the notes after them.", "structure": {"cell": {"a": 3.057, "c": 7.73}, "sites": [["Zr", "2g", 0, 0, 0.2369], ["Cu", "1c", 0.5, 0.5, 0], ["Al", "1d", 0.5, 0.5, 0.5]], "relaxed_in": "r²SCAN", "starting_structure": "a calculated one from the Alexandria database"}, "values": {"sites": {"Zr": {"Vzz_1e21_V_per_m2": 0.2, "asymmetry": 0.0, "isotope": "91Zr", "quadrupole_coupling_size_MHz": 0.837, "highest_NQR_line_MHz": 0.251}, "Cu": {"Vzz_1e21_V_per_m2": -0.43, "asymmetry": 0.0, "Vzz_axis": "along c", "isotope": "63Cu", "quadrupole_coupling_size_MHz": 2.26, "highest_NQR_line_MHz": 1.13}, "Al": {"Vzz_1e21_V_per_m2": -2.34, "asymmetry": 0.0, "isotope": "27Al", "quadrupole_coupling_size_MHz": 8.29, "highest_NQR_line_MHz": 2.49}}}, "ground_state": {"method": "r²SCAN", "program": "dft", "energy_above_hull_meV_per_atom": 64, "magnetic_order": "none"}, "notes_on_the_results": {"notes": ["By Löwdin's projections, Cu's d orbitals hold 9.66 electrons, and dxy + dx²−y² − (dxz + dyz)/2 − dz² is +0.01, with z along the axis of Vzz. These counts move charge from anions to cations, so they compare only between sites with like neighbours, and to about 0.03 electron. A positive imbalance makes Vzz more positive, but uneven p orbitals, which aren't counted, often outweigh it.", "At Zr and Al, a coarser mesh of k-points may change the gradient by up to a quarter, or by 0.04 × 10²¹ V/m² where it is small."]}, "run_times": {"this_property": ["r²SCAN single point with electric field gradients (4 atoms, 13,520 k-points): 18 s on 16 vCPUs (AMD EPYC).", "r²SCAN single point with electric field gradients (4 atoms, 5,488 k-points): 19 s on 4 vCPUs (AMD EPYC).", "r²SCAN single point (4 atoms, 2,700 k-points): 18 s on 4 vCPUs (AMD EPYC).", "Together these used 7.3 vCPU-minutes."]}}